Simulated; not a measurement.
{"formula": "Y4GeTe3", "space_group": "I4/mmm", "property": "plasma frequency and Fermi velocity", "method": {"name": "r²SCAN+rVV10", "program": "The DFT code and BoltzTraP2 26.3.1", "known_error": "In our tests on 28 metals, its plasma frequencies missed the measured ones by 13% in the median and were mostly too high, most of all in the magnets Fe and FeSn, at 1.7 and 2.6 times the measured."}, "notes": ["BoltzTraP2 interpolated the bands from 100 irreducible k-points. The sums over the Fermi surface are at 300 K, without spin–orbit coupling. The plasma frequency is Drude's, unscreened. All electrons are taken to have one mean free path λ, which isn't calculated. Correlations that make electrons heavier are left out."], "caution": "The crystal's structure or ground state is in some doubt; see the notes after the results.", "values": {"plasma_frequency_eV": 3.92, "rms_fermi_velocity_1e5_m_per_s": 6.54, "resistivity_times_mean_free_path_1e-16_ohm_m2": 21.9, "lowest_plasma_frequency_eV": 3.21, "highest_plasma_frequency_eV": 4.23, "resistivity_times_mean_free_path_along_best_axis_1e-16_ohm_m2": 19.2, "resistivity_times_mean_free_path_along_worst_axis_1e-16_ohm_m2": 30.5}, "structure": {"cell": {"a": 6.068, "c": 12.243}, "sites": [["Y", "4c", 0, 0.5, 0], ["Y", "4e", 0, 0, 0.2308], ["Ge", "2a", 0, 0, 0], ["Te", "2b", 0, 0, 0.5], ["Te", "4d", 0, 0.5, 0.25]], "relaxed_in": "r²SCAN+rVV10", "starting_structure": "a calculated one from the Alexandria database"}, "ground_state": {"method": "r²SCAN+rVV10", "program": "dft", "energy_above_hull_meV_per_atom": 35, "magnetic_order": "none"}, "notes_on_the_results": {"notes": ["The plasma frequency is 4.23 eV in the ab plane and 3.21 along c, with a root mean square of 3.92. On their own k-mesh, these sums have 0.39 states per eV and atom at the Fermi level.", "The resistivity times λ is 19.2 × 10⁻¹⁶ Ω m² in the ab plane and 30.5 along c, with a harmonic mean of 21.9.", "The remaining notes are on the crystal's structure and ground state.", "Another structure of this formula, one from Alexandria in space group Cmmm, lies 32 meV per atom below the crystal."]}, "run_times": {"this_property": ["r²SCAN+rVV10 single point with band energies (8 atoms, 200 k-points, bands at 46 k-points): 17 s on 4 vCPUs (Intel Xeon).", "r²SCAN+rVV10 single point with band energies, 2 runs (8 atoms, 200 k-points): 5 s (bands at 100 k-points) and 11 s (bands at 320 k-points) on 16 vCPUs (AMD EPYC).", "BoltzTraP2, band interpolation and Boltzmann transport, 2 runs (8 atoms, 4 bands): 4 s (100 irreducible k-points) and 6 s (46 irreducible k-points) on 4 vCPUs (AMD EPYC).", "Together these used 6.1 vCPU-minutes."]}}